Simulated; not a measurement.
{"formula": "NaPuTeSe", "space_group": "R3m", "property": "relaxed structure and formation energy", "method": {"name": "r²SCAN+rVV10", "program": "dft", "known_error": "On compounds of Pa to Cm in our tests, with or without rVV10, it missed over 50 measured formation enthalpies by 0.07 to 0.08 eV per atom and 147 volumes by 2.2% on average."}, "notes": ["A learned potential took the relaxation's first steps, and DFT finished it. No distortion of lower symmetry was looked for, except any that an order of spins or orbitals brings, so the crystal may be unstable against one.", "The values with spin–orbit coupling rest on a further run, with no atom moved and the spins started along c. All the others leave it out. With Pa to Cm we haven't tested the coupling's effect on the formation energy against measurement, and it can differ much between functionals and between programs.", "The hull is built from a list of measured and predicted phases of these elements, in the same method. Most of those were relaxed by a learned potential and then loosely by DFT, which in a few left the potential's cell as it was.", "In our tests the cohesive energies of Th to Cm missed by up to 1 eV per atom.", "The density takes Pu's mass number as 244.", "Our list of phases has no other structure of this formula, so none was compared.", "A partly filled 5f shell has several states in r²SCAN, and a calculation can end in one that is up to 0.1 eV per atom above the lowest, with another gap and another ranking of the magnetic orders.", "The moments on plutonium are the spins alone, without the orbital moment, which opposes the spin and is usually as large or larger. The real moments on plutonium, and their order, may be quite different, or they may vanish. With five 5f electrons plutonium's real moment is about 1 μB at most, and with six it is zero, so a larger spin here doesn't mean a larger real moment.", "Plutonium has no stable isotope, so this crystal is radioactive.", "Its two gaps alone don't show whether spin–orbit coupling has inverted the bands.", "With spin–orbit coupling a gap in r²SCAN+rVV10 is usually too narrow, unless the bands are inverted, so it needn't be nearer the real one than the gap without.", "r²SCAN+rVV10 can choose the wrong magnetic order, or give one to a crystal that really has none."], "caution": "Some of these results are doubtful; see the notes after them.", "values": {"formation_energy_eV_per_atom": -1.557, "energy_above_hull_meV_per_atom": 7, "cohesive_energy_eV_per_atom": 4.07, "band_gap_eV": 0.45, "density_g_per_cm3": 6.72, "volume_Å3_per_atom": 29.27, "magnetic_order": "ferromagnetic", "kind_of_order_is_decided_in_this_method": false, "net_moment_μB_per_formula_unit": 5.0, "formation_energy_with_spin_orbit_eV_per_atom": -1.533, "band_gap_with_spin_orbit_eV": 0.32, "dimensions_of_bonding": 3, "is_polar": true, "nearest_neighbours_Å": {"Pu–Se": 2.94, "Na–Se": 3.09, "Pu–Te": 3.13}, "neighbours": {"Na": "3 Se at 3.09 Å and 3 Te at 3.18 Å [NaSe₃Te₃ octahedron]", "Pu": "3 Se at 2.94 Å and 3 Te at 3.13 Å [PuSe₃Te₃ octahedron, angles 88 to 96°]", "Te": "3 Pu at 3.13 Å and 3 Na at 3.18 Å", "Se": "3 Pu at 2.94 Å and 3 Na at 3.09 Å"}, "lowest_mixture_of_other_formulas": [{"formula": "NaPuSe2", "space_group": "R-3m", "share_of_atoms": 0.5, "formation_energy_eV_per_atom": -1.763, "structure_is_by_analogy": true}, {"formula": "NaPuTe2", "space_group": "R-3m", "share_of_atoms": 0.5, "formation_energy_eV_per_atom": -1.364, "structure_is_from": "Alexandria"}], "energy_above_that_mixture_meV_per_atom": 7}, "structure": {"cell": {"a": 4.365, "c": 21.287}, "sites": [["Na", "3a", 0, 0, 0], ["Pu", "3a", 0, 0, 0.4884], ["Te", "3a", 0, 0, 0.2419], ["Se", "3a", 0, 0, 0.7503]], "relaxed_in": "r²SCAN+rVV10", "before_relaxation": {"source": "a calculated one from the Alexandria database", "space_group": "R3m", "cell": {"a": 4.341, "c": 21.65}, "sites": [["Na", "3a", 0, 0, 0], ["Pu", "3a", 0, 0, 0.4876], ["Te", "3a", 0, 0, 0.2394], ["Se", "3a", 0, 0, 0.7519]]}}, "notes_on_the_results": {"notes": ["Opposed spins lay about as low or lower in the rougher runs, and that order may not have been relaxed in the structure by which parallel spins then gained, so the kind of order isn't decided.", "Through its 3 Te and 3 Se, Na shares edges with 6 Na and 6 Pu, and corners with 6 Pu. Through its 3 Te and 3 Se, Pu shares edges with 6 Na and 6 Pu, and corners with 6 Na.", "The formation energy is relative to bcc Na, distorted δ-Pu (not its usual form, antiferromagnetic in r²SCAN+rVV10, unlike the real metal), trigonal Te and trigonal Se.", "The gap depends on the magnetic order: on the k-points of the final runs in r²SCAN+rVV10, an order with opposed spins at +14.0 meV per Pu has a gap about 0.3 eV wider than the given order's.", "A distortion to a lower symmetry strains the crystal by up to 0.2% and shifts atoms by up to 0.01 Å, which is averaged out in the structure that is given.", "Whether the band gap is direct is left open, since the calculated cell, of 16 atoms, is nearly 4 copies of a smaller one, whose bands it folds together. r²SCAN puts the filled 5f levels of plutonium too high and the empty ones too low, so the real gap may be much wider than r²SCAN's."]}, "run_times": {"relaxation_and_ground_state": ["The learned potential PET-OMat, first guess at the structure, which DFT may not use (4 atoms): 5 s on 4 vCPUs (AMD EPYC).", "r²SCAN+rVV10 single point, 9 runs (spin-polarised): from 25 s (4 atoms, 108 k-points, light settings) to 7.6 min (4 atoms, 375 k-points) on 4 vCPUs (Intel Xeon), summing to 16 min.", "r²SCAN+rVV10 single point, 7 runs (spin-polarised): from 23 s (8 atoms, 128 k-points, light settings) to 12 min (16 atoms, 128 k-points) on 16 vCPUs (Intel Xeon), summing to 22 min.", "r²SCAN+rVV10 relaxation, 6 runs (spin-polarised): from 56 s (4 atoms, 2,048 k-points, 4 steps) to 23 min (16 atoms, 48 k-points, 6 steps) on 16 vCPUs, summing to 39 min.", "r²SCAN+rVV10 relaxation (16 atoms, 128 k-points, spin-polarised, 4 steps): 24 min on 32 vCPUs (Intel Xeon).", "r²SCAN+rVV10 relaxation, with its SCF unconverged (16 atoms, 128 k-points, spin-polarised): 5.1 min on 16 vCPUs (AMD EPYC).", "r²SCAN+rVV10 single point with band energies, 3 runs (16 atoms, spin-polarised): from 8.8 min (30 k-points, bands at 15 k-points) to 24 min (128 k-points, bands at 10 k-points) on 16 vCPUs (Intel Xeon), summing to 55 min.", "r²SCAN+rVV10+SOC single point with band energies, 2 runs (16 atoms, 30 k-points): 52 min (bands at 15 k-points) and 1.8 h (with a search for the band edges over many further k-points) on 16 vCPUs (Intel Xeon).", "Together these used 89 vCPU-hours."]}}